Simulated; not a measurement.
{"reaction": "TaCl(OiPr)4 → TaCl(OiPr)3 + OiPr", "what": "Loss of OiPr from chlorotetraisopropoxotantalum as a radical, in the gas", "ligands": {"OiPr": "isopropoxo"}, "about": "Each species is calculated as one uncharged molecule in vacuum, in its lowest form found, whatever its form in a real solid, liquid or vapour. Molecules are chosen to fill series, and some have never been made.", "series": ["Loss of X from TaClX4 as a radical, in the gas", "Loss of OiPr from Ta(OiPr)ₙCl₅₋ₙ as a radical, in the gas"], "method": {"program": "The DFT code, in Gaussian basis sets, with all electrons and scalar relativity (X2C).", "structures": "Shapes, conformers and spins were searched with the learned potential OrbMol-v2. The lowest few of each spin were then relaxed in PBE0-D3(BJ), which also gave the harmonic vibrations. That used x2c-TZVPPall on C and H, and the energies' basis on other atoms.", "energies": "Single points on those structures, each with a search for lower electronic states, in x2c-TZVPPall (quadruple zeta from K on) with added diffuse functions, and with no counterpoise correction. Open shells are unrestricted, and so is a singlet where that lowers it. Each species has the spin that is lowest in ωB97M-V, which is the main method. ωB97M(2) is a double hybrid. Its second-order term can fail badly for a partly filled d shell, above all in the first row.", "thermal_terms": "An ideal gas at 1 bar, of rigid rotors with PBE0-D3(BJ)'s unscaled harmonic vibrations. The entropy of modes under about 100 cm⁻¹ is damped by Grimme's formula. Only one conformer counts, so entropies and free energies of floppy molecules are rough. All the methods share these terms, and the spin–orbit shift.", "charges_and_bond_orders": "Intrinsic charges and spin populations come from the DFT code's own form of intrinsic atomic orbitals, and bond orders are Wiberg–Mayer indices in similar orbitals.", "spin_orbit_coupling": "Its shift is that of self-consistent two-component PBE0, in a triple-zeta basis with spin–orbit core potentials on heavy atoms. A light degenerate radical has its first-order lowering instead, and a free F, Cl or Br atom has its hydride's shift plus that lowering (an atom's from the DFT code's built-in PBE atom)."}, "check_against_measurements": "This reaction counts as unchecked, as the check had too few cases like it. On 30 measured transition metals' bond enthalpies (nearly all to F, Cl or methyl, and none of them to Zr or Hf), ωB97M-V is off by a mean of 18 kJ/mol (4.8%), and passes the marks that were set beforehand.", "check_of_the_search": "Of 139 random reactions that were searched again, with 2.5 times the effort and other random starts, 0 of 263 species and 2 of 32 saddles came out over 4 kJ/mol lower. The largest fall in a barrier was 41 kJ/mol (13%). The reaction enthalpies moved by a mean of 0.1 kJ/mol (0.04%). That leaves out 1 whose repeat hadn't ended.", "products_less_reactants": {"enthalpy_at_298_K_kJ_per_mol": {"ωB97M-V": 435.8, "PBE0-D3(BJ)": 422.7, "r²SCAN-D4": 424.2, "ωB97M(2)": 451.2}, "agreement": "The 4 values agree on its sign. They span 28 kJ/mol, or 7% of ωB97M-V's.", "its_parts_kJ_per_mol": {"ωB97M-V electronic energy": 447.7, "spin–orbit shift": -1.1, "PBE0-D3(BJ) zero-point energy": -10.6, "heating to 298 K": -0.1}, "PBE0-D3(BJ)_entropy_at_298_K_J_per_mol_K": 197, "ωB97M-V_Gibbs_energy_at_1_bar_kJ_per_mol": {"298 K": 377, "500 K": 335, "700 K": 293}, "D3(BJ)_dispersion's_part_of_PBE0's_value_kJ_per_mol": 16.9}, "the_broken_bond_in_PBE0-D3(BJ)": {"ligand": "OiPr", "distances_Å": {"Ta–O": 1.882}, "bond_order": 0.97, "relaxed_force_constant_N_per_m": 378, "ligand's_intrinsic_charge_e": -0.3, "ligand's_Bader_charge_e": -0.56, "electronic_energy_to_part_the_unrelaxed_fragments_kJ_per_mol": 525, "their_relaxation_afterwards_kJ_per_mol": {"the rest": -85, "the ligand": -5}}, "ceilings_on_the_rate": {"method": "A rough ceiling, as no path was searched: the equilibrium constant, times the rate at which the two products would rejoin if every collision of hard spheres 5 Å across did so, and at most kT/h. A barrier to rejoining, a change of spin or the need to line up makes the real rate lower, perhaps by powers of ten. It's the forward rate alone, in the high-pressure limit, so a small molecule at a reactor's pressure can be far slower, and a surface far faster. The rates aren't checked against measurements, and an error of 10 kJ/mol changes one 8-fold at 300 °C. The methods share their entropies, whose error can be tenfold too, and isn't in the spread.", "200 °C": {"log10_of_the_rate_per_s": {"ωB97M-V": -27.9, "PBE0-D3(BJ)": -26.4, "r²SCAN-D4": -26.6, "ωB97M(2)": -29.5}, "spread_across_methods_in_powers_of_ten": 3.1, "in_ωB97M-V": {"set_by": "the products' parting", "ΔH_kJ_per_mol": 434, "log10_of_the_prefactor_of_exp(−ΔH/RT)_per_s": 20.1}}, "300 °C": {"log10_of_the_rate_per_s": {"ωB97M-V": -19.4, "PBE0-D3(BJ)": -18.2, "r²SCAN-D4": -18.4, "ωB97M(2)": -20.8}, "spread_across_methods_in_powers_of_ten": 2.6, "in_ωB97M-V": {"set_by": "the products' parting", "ΔH_kJ_per_mol": 433, "log10_of_the_prefactor_of_exp(−ΔH/RT)_per_s": 20.0}}, "400 °C": {"log10_of_the_rate_per_s": {"ωB97M-V": -13.5, "PBE0-D3(BJ)": -12.5, "r²SCAN-D4": -12.6, "ωB97M(2)": -14.7}, "spread_across_methods_in_powers_of_ten": 2.2, "in_ωB97M-V": {"set_by": "the products' parting", "ΔH_kJ_per_mol": 432, "log10_of_the_prefactor_of_exp(−ΔH/RT)_per_s": 20.0}}}, "species": [{"species": "TaCl(OiPr)4", "name": "chlorotetraisopropoxotantalum", "formula": "C12H28ClO4Ta", "spin": "singlet", "starts_relaxed": {"by the learned potential": 48, "by DFT, until clearly higher": 3}, "in_PBE0-D3(BJ)": {"bonds_to_the_centre": [{"ligand": "Cl", "count": 1, "distances_Å": {"Ta–Cl": 2.446}, "bond_order": 0.64, "relaxed_force_constant_N_per_m": 135, "ligand's_intrinsic_charge_e": -0.52}, {"ligand": "OiPr", "count": 2, "distances_Å": {"Ta–O": 1.867}, "bond_order": 1.02, "relaxed_force_constant_N_per_m": 404, "ligand's_intrinsic_charge_e": -0.31}, {"ligand": "OiPr", "count": 2, "distances_Å": {"Ta–O": 1.881}, "bond_order": 0.99, "relaxed_force_constant_N_per_m": 365, "ligand's_intrinsic_charge_e": -0.32}], "angles_degrees": {"Cl–Ta–O": [85, 87, 175], "O–Ta–O": [89, 96, 117, 120, 122]}, "centre's_charge_e": {"intrinsic": 1.75, "Bader": 2.96}, "dipole_moment_D": 1.53, "highest_filled_level_eV": -7.86, "orbital_gap_eV": 7.11, "zero_point_energy_kJ_per_mol": 1034.5, "entropy_at_298_K_J_per_mol_K": 745, "strongest_harmonic_infrared_bands_[cm⁻¹,km/mol]": [[1040, 988], [1154, 609], [1167, 352], [1192, 279], [3135, 302]], "atoms_Å": "Ta 0.000 0.000 0.000; Cl -2.096 1.178 0.450; C 1.756 3.341 1.809; C 0.727 2.957 0.768; C 0.862 3.750 -0.514; O 0.871 1.581 0.478; H 1.637 2.733 2.707; H 2.765 3.192 1.421; H 1.641 4.390 2.086; H -0.282 3.098 1.172; H 0.099 3.443 -1.231; H 1.847 3.591 -0.958; H 0.737 4.817 -0.318; C -1.459 -2.851 2.729; C -1.319 -1.363 2.498; C -0.766 -0.628 3.700; O -0.463 -1.156 1.391; H -0.491 -3.291 2.980; H -2.151 -3.044 3.550; H -1.840 -3.344 1.834; H -2.292 -0.934 2.234; H -0.690 0.440 3.489; H 0.226 -1.008 3.955; H -1.421 -0.762 4.562; C -2.640 -1.348 -2.509; C -1.813 -0.082 -2.573; C -1.341 0.241 -3.974; O -0.682 -0.222 -1.739; H -2.055 -2.203 -2.856; H -2.964 -1.536 -1.484; H -3.528 -1.256 -3.137; H -2.405 0.751 -2.180; H -0.731 1.145 -3.975; H -2.195 0.402 -4.635; H -0.743 -0.580 -4.375; C 2.733 -2.833 -1.323; C 2.270 -1.421 -1.617; C 3.419 -0.485 -1.931; O 1.555 -0.928 -0.513; H 1.882 -3.473 -1.087; H 3.414 -2.837 -0.470; H 3.254 -3.253 -2.186; H 1.576 -1.437 -2.469; H 4.109 -0.438 -1.086; H 3.968 -0.832 -2.808; H 3.050 0.522 -2.130"}}, {"species": "TaCl(OiPr)3", "name": "chlorotriisopropoxotantalum", "formula": "C9H21ClO3Ta", "spin": "doublet", "⟨S²⟩_in_ωB97M-V": 0.752, "starts_relaxed": {"by the learned potential": 48, "by DFT, until clearly higher": 2}, "in_PBE0-D3(BJ)": {"bonds_to_the_centre": [{"ligand": "Cl", "count": 1, "distances_Å": {"Ta–Cl": 2.35}, "bond_order": 0.83, "relaxed_force_constant_N_per_m": 190, "ligand's_intrinsic_charge_e": -0.45}, {"ligand": "OiPr", "count": 3, "distances_Å": {"Ta–O": 1.873}, "bond_order": 1.02, "relaxed_force_constant_N_per_m": 411, "ligand's_intrinsic_charge_e": -0.31}], "angles_degrees": {"Cl–Ta–O": [93, 95, 139], "O–Ta–O": [99, 100, 142]}, "centre's_charge_e": {"intrinsic": 1.37, "Bader": 2.44}, "centre's_intrinsic_spin_population": 0.95, "dipole_moment_D": 3.07, "highest_filled_level_eV": -4.71, "orbital_gap_eV": 3.5, "zero_point_energy_kJ_per_mol": 775.9, "entropy_at_298_K_J_per_mol_K": 643, "strongest_harmonic_infrared_bands_[cm⁻¹,km/mol]": [[567, 109], [1033, 443], [1171, 856], [1192, 196], [3132, 194]], "atoms_Å": "Ta 0.000 0.000 0.000; Cl 0.874 -1.861 -1.137; C -2.033 -1.673 2.544; C -2.547 -1.559 1.123; C -3.907 -0.895 1.052; O -1.643 -0.836 0.329; H -2.721 -2.261 3.155; H -1.937 -0.681 2.992; H -1.056 -2.159 2.563; H -2.616 -2.564 0.688; H -4.238 -0.810 0.017; H -3.862 0.107 1.483; H -4.647 -1.477 1.605; C 3.830 -0.388 1.127; C 2.590 0.158 1.805; C 2.029 -0.801 2.837; O 1.624 0.447 0.823; H 4.615 -0.576 1.862; H 4.205 0.323 0.390; H 3.596 -1.323 0.615; H 2.836 1.108 2.296; H 1.124 -0.394 3.292; H 1.785 -1.757 2.367; H 2.758 -0.984 3.627; C -2.767 2.275 -1.247; C -1.284 2.583 -1.275; C -0.691 2.462 -2.663; O -0.601 1.729 -0.383; H -2.950 1.260 -1.609; H -3.156 2.350 -0.232; H -3.314 2.974 -1.882; H -1.122 3.602 -0.905; H 0.379 2.672 -2.644; H -1.171 3.166 -3.346; H -0.838 1.451 -3.052"}}, {"species": "OiPr", "name": "isopropoxyl radical", "formula": "C3H7O", "smiles": "CC(C)[O]", "spin": "doublet", "⟨S²⟩_in_ωB97M-V": 0.754}], "run_times": ["search over shapes, conformers and spins, with the learned potential OrbMol-v2, 3 runs (11 to 46 atoms): 14 to 948 s each on 4 vCPUs (AMD EPYC).", "PBE0-D3(BJ) relaxations and vibrations, in the DFT code (46 atoms): 1,670 s on 32 vCPUs (AMD EPYC).", "single points in four functionals, with PBE0's charges and bond orders, in the DFT code (46 atoms): 310 s on 32 vCPUs (AMD EPYC).", "PBE0-D3(BJ) relaxations and vibrations, in the DFT code (35 atoms): 2,039 s on 16 vCPUs (AMD EPYC).", "single points in four functionals, with PBE0's charges and bond orders, in the DFT code (35 atoms): 434 s on 16 vCPUs (AMD EPYC).", "PBE0-D3(BJ) relaxations and vibrations, in the DFT code (11 atoms): 35 s on 4 vCPUs (AMD EPYC).", "single points in four functionals, with PBE0's charges and bond orders, in the DFT code (11 atoms): 49 s on 4 vCPUs (AMD EPYC).", "PBE0 single points without and with spin–orbit coupling, in the DFT code, 2 runs (35 to 46 atoms): 70 to 210 s each on 16 vCPUs (AMD EPYC).", "PBE0 single points without and with spin–orbit coupling, in the DFT code (11 atoms): 33 s on 4 vCPUs (AMD EPYC).", "PBE0-D3(BJ) single points of the two unrelaxed fragments, in the DFT code (35 atoms): 55 s on 16 vCPUs (AMD EPYC)."]}